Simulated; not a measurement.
{"formula": "CuNi2(PO4)2", "space_group": "P-1", "property": "band gap", "method": {"name": "HSE06, without phonons or spin–orbit coupling", "program": "dft", "known_error": "In our tests on 44 magnetic insulators of 3d metals, HSE06 missed the measured gap, mostly an edge of absorption, by 0.7 eV on average, and was usually too wide."}, "notes": ["Whether the gap is direct is judged in the zone of the magnetic cell, which is twice as large as the crystal's primitive cell and folds its bands.", "Excitations within a partly filled d shell can absorb light far below this gap.", "The remaining notes are on the crystal's structure and ground state.", "r²SCAN binds monovalent Cu in oxides too weakly against divalent Cu and the metal, by about 0.1 eV for each Cu atom in our test against measurement. So it makes Cu₂O unstable against CuO and Cu, though the real one is stable.", "r²SCAN+U can choose the wrong magnetic order, or give one to a crystal that really has none."], "caution": "The crystal's structure or ground state is in some doubt; see the notes after the results.", "structure": {"cell": {"a": 4.76, "b": 5.305, "c": 6.377, "alpha": 72.22, "beta": 86.86, "gamma": 68.28}, "sites": [["Cu", "1a", 0, 0, 0], ["Ni", "2i", 0.2996, 0.2464, 0.3017], ["P", "2i", 0.3586, 0.3577, 0.7738], ["O", "2i", 0.1446, 0.6621, 0.6686], ["O", "2i", 0.2411, 0.2211, -0.0044], ["O", "2i", 0.3247, 0.6424, 0.1737], ["O", "2i", 0.3956, 0.1668, 0.6256]], "relaxed_in": "r²SCAN+U (U = 2.4 eV on Ni)", "starting_structure": "a calculated one from the Open Quantum Materials Database"}, "values": {"band_gap_eV": 3.9, "gap_type": "indirect", "least_direct_gap_eV": 4.02, "sizes_of_the_largest_moments_within_atomic_spheres_μB": {"Ni": 1.72, "Cu": 0.76}}, "ground_state": {"method": "r²SCAN+U", "program": "dft", "energy_above_hull_meV_per_atom": 13, "band_gap_eV": 1.89, "magnetic_order": "antiferromagnetic"}, "notes_on_the_results": {"notes": ["The remaining notes are on the crystal's structure and ground state.", "The crystal lies 13 meV per atom above another structure of this formula, one from the Materials Project in space group P2_1/c."]}, "run_times": {"this_property": ["HSE06 single point with band energies (26 atoms, 30 k-points, bands at 8 k-points, spin-polarised): 84 s on 16 vCPUs (AMD EPYC)."]}}